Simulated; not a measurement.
{"formula": "Tl", "space_group": "Fm-3m", "property": "optical response and colour of a metal", "method": {"name": "r²SCAN", "program": "dft", "known_error": "In our tests on 21 metals, its reflectance near 633 nm missed the measured one by 4 percentage points in the median, but by 19 to 28 in copper, TiN and AuAl₂, and in an earlier test by 38 in VN."}, "notes": ["The spectrum is that of independent particles, without local fields or spin–orbit coupling. The free electrons' damping isn't calculated, but taken as 0.1 eV. The transitions between bands are smeared by 0.1 eV, and their lifetimes, which would smooth peaks and dips, are left out.", "A reflectance is a flat surface's at normal incidence, and the colour is that of its mirror reflection in daylight. They and ε are means over polarisations. The film is free-standing and has that mean ε, and the sunlight is AM1.5G. The sphere is far smaller than the wavelength, and a value for a range is a mean over photon energy. The dip is the lowest clear local minimum from 390 to 750 nm, and its place is only rough.", "The lowest plasmon is taken as the first energy at which ε₁ rises through zero with an ε₂ under 2, or under 5 if that zero is sharp. The strongest peak of energy loss can lie far higher. Over 8 eV ε₁ often grazes zero, so the plasmon can be many eV wide, and another zero could have counted. Its energy hasn't been tested against measurement.", "The remaining notes are on the crystal's structure and ground state.", "A real form can lie above another if it is made at high pressure or temperature. DFT can also misrank two forms, as r²SCAN puts rutile above anatase, and hcp Co above bcc."], "structure": {"cell": {"a": 4.921}, "sites": [["Tl", "4a", 0, 0, 0]], "relaxed_in": "r²SCAN", "starting_structure": "a calculated one from the Materials Project"}, "values": {"unscreened_plasma_energy_of_free_electrons_eV": 8.93, "lowest_plasmon_eV": 10.23, "interband_onset_eV": null, "reflectance_percent": {"450 nm": 78, "550 nm": 73, "633 nm": 78, "650 nm": 79}, "permittivity_at_633_nm": {"ε1": -18, "ε2": 13}, "dip_in_reflectance": {"wavelength_nm": 520, "reflectance_percent": 72}, "interband_ε2": {"0.5 eV": 19, "0.75 eV": 19, "1 eV": 18, "1.25 eV": 16, "1.5 eV": 14, "2 eV": 12, "3 eV": 5.5, "5 eV": 3.7}, "plasmonic_quality_−ε1/ε2_at_633_nm": 1.4, "colour_CIELAB": {"L*": 89, "a*": 4, "b*": -2, "C*": 5}, "sunlight_absorbed_by_an_opaque_piece_percent": 17, "daylight_through_a_10_nm_film_percent": 26, "absorption_of_a_small_sphere_in_water_um2_per_um3": {"400 to 700 nm": 12, "700 to 1350 nm": 2.0}, "mean_interband_ε2_from_800_to_2500_nm": 17}, "ground_state": {"method": "r²SCAN", "program": "dft", "energy_above_hull_meV_per_atom": 18, "magnetic_order": "none"}, "notes_on_the_results": {"notes": ["With the transitions between bands, the lowest plasmon lies at 10.23 eV, where the mean ε₁ rises through zero and ε₂, with the free electrons' part, is 0.44.", "Up to 8 eV, the mean ε₂ of the transitions between bands has local peaks of 19 at 0.6 eV and 4.0 at 4.7 eV. It is already over 1 at 0.3 eV, the lowest energy that is looked at, so no onset is given. A clear window, in which it stays under 1 just above the plasmon, is looked for only where the plasmon lies under 5 eV.", "Between 0.5 and 5 eV, a small sphere of it in water absorbs with its most prominent peak at 4.37 eV, where its cross-section for each volume is 159 μm² per μm³ and ε is −3.5 + 3.0i. The sphere's plasmon needs ε₁ near −3.5 and a small ε₂.", "The remaining notes are on the crystal's structure and ground state.", "Another structure of this formula, a measured one (COD 9008519) in space group P6_3/mmc, lies 18 meV per atom below the crystal."]}, "run_times": {"this_property": ["r²SCAN single point with independent-particle optics (1 atom, 2,000 k-points, 16 bands, k·p interpolation between the k-points): 10 s on 4 vCPUs (AMD EPYC)."]}}